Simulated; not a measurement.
{"formula": "AlRu2O6", "space_group": "P321", "property": "relaxed structure and formation energy", "method": {"name": "r²SCAN", "program": "dft", "known_error": "On oxides and halides in our tests, it missed measured formation enthalpies by 0.07 eV per atom and volumes by 1% on average. Its competing phases and elements may have used any of our builds. Put on one zero, their energies agreed within 0.13 meV per atom in nine of ten, but about one magnetic run in fifty ended in another state."}, "notes": ["A learned potential took the relaxation's first steps, and DFT finished it. No distortion of lower symmetry was looked for, except any that an order of spins or orbitals brings, so the crystal may be unstable against one.", "The hull is built from a list of measured and predicted phases of these elements, in the same method. Most of those were relaxed by a learned potential and then loosely by DFT, which in a few left the potential's cell as it was.", "In our tests the cohesive energies of 22 transition metals missed by 0.4 eV per atom on average, and a compound carries its elements' errors in proportion.", "The states at the Fermi level are averaged over about 0.1 eV.", "A label such as Al1 counts that element's sites, in the structure's order.", "The formation energy is relative to fcc Al, hcp Ru and O₂ molecules.", "Our list of phases has no other structure of this formula, so none was compared.", "Without a U, r²SCAN can turn an insulating oxide or halide with moments into a metal.", "The calculation leaves out spin–orbit coupling, which is strong on Ru, and can change or remove the moments, and with them the order and any gap.", "r²SCAN can give a metal moments that are too large, or that the real one lacks, and can choose the wrong order."], "caution": "Some of these results are doubtful; see the notes after them.", "values": {"formation_energy_eV_per_atom": -1.702, "energy_above_hull_meV_per_atom": 23, "cohesive_energy_eV_per_atom": 5.39, "band_gap_eV": 0.0, "states_at_fermi_level_per_eV_per_atom": 0.17, "unenhanced_sommerfeld_coefficient_mJ_per_K2_per_mol_of_atoms": 0.4, "density_g_per_cm3": 6.11, "volume_Å3_per_atom": 9.81, "magnetic_order": "antiferromagnetic", "kind_of_order_is_decided_in_this_method": false, "net_moment_μB_per_formula_unit": 0.0, "dimensions_of_bonding": 3, "is_polar": false, "nearest_neighbours_Å": {"Al–O": 1.87, "Ru–O": 1.96}, "neighbours": {"Al1 and Al2": "6 O at 1.87 to 1.88 Å [AlO₆ octahedron, angles 84 to 94°]", "Ru1 and Ru2": "6 O at 1.96 to 1.97 Å [RuO₆ octahedron, angles 79 to 96°]", "O1, O2 and O3": "1 Al at 1.87 to 1.88 Å and 2 Ru at 1.96 to 1.97 Å"}, "shortest_distances_of_other_pairs_Å": {"Al–Ru": 2.87, "Ru–Ru": 3.54}, "lowest_mixture_of_other_formulas": [{"formula": "AlRuO4", "space_group": "I4_1md", "share_of_atoms": 0.667, "formation_energy_eV_per_atom": -1.991, "structure_is_from": "our own calculations"}, {"formula": "RuO2", "space_group": "P4_2/mnm", "share_of_atoms": 0.333, "formation_energy_eV_per_atom": -1.193, "structure_is_from": "the Materials Project"}], "energy_above_that_mixture_meV_per_atom": 23}, "structure": {"cell": {"a": 8.418, "c": 4.316}, "sites": [["Al", "1a", 0, 0, 0], ["Al", "2d", "1/3", "2/3", 0.4921], ["Ru", "3e", 0.3466, 0, 0], ["Ru", "3f", 0.6806, 0, 0.5], ["O", "6g", 0.1031, 0.2174, 0.2305], ["O", "6g", 0.1169, 0.5702, 0.256], ["O", "6g", 0.2176, 0.4492, 0.7278]], "relaxed_in": "r²SCAN", "before_relaxation": {"source": "a calculated one from the Alexandria database", "space_group": "P321", "cell": {"a": 8.517, "c": 4.335}, "sites": [["Al", "1a", 0, 0, 0], ["Al", "2d", "1/3", "2/3", 0.495], ["Ru", "3e", 0.3452, 0, 0], ["Ru", "3f", 0.6794, 0, 0.5], ["O", "6g", 0.1058, 0.217, 0.2294], ["O", "6g", 0.1175, 0.5683, 0.259], ["O", "6g", 0.2163, 0.4496, 0.7296]]}}, "notes_on_the_results": {"notes": ["Through its 6 O, each Al shares edges with 3 Ru, and corners with 6 Ru. Through its 6 O, Ru1 shares an edge with 1 Al, and corners with 4 Al and 6 Ru (Ru–O–Ru 129°). Through its 6 O, Ru2 shares edges with 2 Al, and corners with 2 Al and 6 Ru (Ru–O–Ru 129°).", "The magnetic order is undecided, since the lowest states are too close to rank with confidence.", "In its magnetic order, a distortion strains the crystal by up to 0.7% and shifts atoms by up to 0.02 Å, which is averaged out in the structure that is given. Before that averaging, 1/3 of Ru1 has 6 O (2 at 1.96, 2 at 1.98 and 2 at 1.99 Å) and 2/3 has 6 O at 1.95 to 2.00 Å; 1/3 of Ru2 has 6 O (2 at 1.94, 2 at 1.96 and 2 at 1.97 Å) and 2/3 has 6 O at 1.94 to 1.98 Å."]}, "run_times": {"relaxation_and_ground_state": ["The learned potential PET-MAD, first guess at the structure, which DFT may not use (27 atoms): 8 s on 4 vCPUs (Intel Xeon).", "r²SCAN single point, 2 runs (27 atoms): 23 s (128 k-points, light settings) and 37 s (36 k-points, spin-polarised) on 4 vCPUs (AMD EPYC).", "r²SCAN single point, 19 runs (spin-polarised): from 13 s (27 atoms, 128 k-points, light settings) to 3.0 min (54 atoms, 180 k-points) on 16 vCPUs (AMD EPYC), summing to 16 min.", "r²SCAN relaxation (27 atoms, 180 k-points, spin-polarised, 7 steps): 4.7 min on 16 vCPUs (AMD EPYC).", "r²SCAN relaxation, 4 runs (spin-polarised): from 38 s (27 atoms, 180 k-points, 7 steps) to 2.0 min (54 atoms, 72 k-points, 6 steps) on 16 vCPUs (AMD EPYC), summing to 5.5 min.", "r²SCAN single point (54 atoms, 64 k-points, spin-polarised, light settings): 3.6 min on 16 vCPUs (AMD EPYC).", "r²SCAN single point with band energies (54 atoms, 180 k-points, bands at 155 k-points, spin-polarised): 5.1 min on 16 vCPUs (AMD EPYC).", "Together these used 9.5 vCPU-hours."]}}